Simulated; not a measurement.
{"series": "the C 1s line of C that is bonded to three Si and one O at an interface, from that of the 4H-SiC there, by the stack", "what_changes": "the stack, and the atom's own place and strain", "about": "These values are gathered from the members' own records, and the series may have further members that aren't given here. A pair of members is compared in the methods that have both. The methods disagree on it if two put it in opposite orders, each by more than any stated margin, and it's otherwise too close to tell if one is within that margin. Signs are counted likewise. A percentage is null where the mean size is within the margin. Agreement between methods doesn't show that they're right.", "quantities": [{"quantity": "its shift, in eV", "methods_and_checks": ["XPS binding energies by ΔSCF in VASP 6.6.1, with plane waves to 420 eV and PAW potentials, in the screened hybrid HSE06, the meta-GGA r²SCAN and the GGA PBEsol, each self-consistent. A binding energy is the total energy with one core electron taken from one atom, less the ground state's, with the atoms held. The valence electrons relax about the hole. The hole is spherical and has no spin, and the other core electrons are frozen, so there are no multiplets, spin–orbit splittings, satellites or widths. The structures were relaxed beforehand in our DFT code's HSE06. The runs have the one k-point (¼, ¼, ¼). The electron leaves the cell, and the hole's periodic images are removed by this study's own solution of Komsa and Pasquarello's model, with the layers' calculated optical permittivities. That leaves a lone hole at its nearest interface, with the thick layer on each side going on for ever, and with any layer of under 8.5 Å between them as it is. No layer has free carriers. Each binding energy is calculated as a difference from the same line in a gas, and put on an absolute scale by the measured C 1s at 290.91 eV in CH₄ (as given in Huang, J. Chem. Theory Comput., 20, 7990, 2024). A shift uses no measured value. The valence edge of 4H-SiC is its bulk's, at the layer's middle in the clean stack, in each functional's own bands, and a crystal's includes spin–orbit coupling. Its distance from this cell's last filled level is our DFT code's, with r²SCAN's for PBEsol. A measurement from the Fermi level is higher by that level's height over the edge. Against measurements, this study's HSE06 values (r²SCAN's at metals) were off on average by 0.32 eV (28.4%) in 55 shifts of atoms at interfaces or defects (with the right sign in 50 of the 51 of 0.3 eV or more), 0.33 eV (12.1%) in 16 shifts between layers (with the right sign in 16 of the 16 of 0.3 eV or more) and 0.42 eV (42% of a typical shift of 1 eV) in 38 lines counted from another element's or from a metal's Fermi level. Our marks are 25% with nine right signs in ten for each of the first two groups, and 0.5 eV for the third. By those, the first misses. Without GeO₂'s values, whose miss led us to change Ge's PAW file, the first group was 0.29 eV (26.6%) off, and the first misses. 49 more measured values have no calculated one. A measured peak's assignment to a bonding is itself often inferred, and some were measured on another shell, as Ga's and Ge's 3d. As a test of the frozen core, HSE06's shifts between gas molecules were set against all-electron ΔSCF in PySCF: C 1s was, on average over 6 shifts, 0.09 eV (2%) off, mostly too large. Each value is one atom's, in one small model, and atoms of one bonding differ by a few tenths of an eV in a glass. The core is frozen but for the hole."], "members": [{"member": "C14 in a stack of SiO₂ on the polar faces of 4H-SiC (model 2), 0.7 Å into the 4H-SiC from interface 2", "note": "The disorder of so small a cell leaves a built-in field of about 0.6 V/nm in the film, in HSE06, which shifts its levels with depth.", "HSE06": 1.97, "r²SCAN": 1.96, "PBEsol": 1.89}, {"member": "C148 in a stack of SiO₂ on 4H-SiC(11-20), 0.6 Å into the 4H-SiC from interface 1", "HSE06": 1.65, "r²SCAN": 1.66, "PBEsol": 1.59}, {"member": "C150 in a stack of SiO₂ on 4H-SiC(1-100), 1.1 Å into the 4H-SiC from interface 1", "HSE06": 1.49, "r²SCAN": 1.51, "PBEsol": 1.46}, {"member": "C2 in a stack of SiO₂ on the polar faces of 4H-SiC (model 3), 0.8 Å into the 4H-SiC from interface 2", "HSE06": 1.68, "r²SCAN": 1.67, "PBEsol": 1.61}, {"member": "C3 in a stack of Al₂O₃ on 4H-SiC(0001), 1.0 Å into the 4H-SiC from interface 2", "note": "The disorder of so small a cell leaves a built-in field of about 0.9 V/nm in the film, in HSE06, which shifts its levels with depth.", "HSE06": 1.71, "r²SCAN": 1.7, "PBEsol": 1.63}, {"member": "C6 in a stack of SiO₂ on the polar faces of 4H-SiC (model 4), 0.8 Å into the 4H-SiC from interface 2", "HSE06": 1.78, "r²SCAN": 1.77, "PBEsol": 1.72}, {"member": "C6 in a stack of SiO₂ on the polar faces of 4H-SiC, 0.7 Å into the 4H-SiC from interface 2", "HSE06": 1.72, "r²SCAN": 1.72, "PBEsol": 1.66}, {"member": "C8 in a stack of nitrided SiO₂ on the polar faces of 4H-SiC, 0.7 Å into the 4H-SiC from interface 2", "HSE06": 2.31, "r²SCAN": 2.29, "PBEsol": 2.2}], "agreement": {"margin": 0.1, "all methods": {"on_each_member's_sign": {"agree": 8, "disagree": 0}, "on_each_pair's_order": {"agree": 19, "disagree": 0, "too_close_to_tell": 9}}, "r²SCAN against HSE06": {"on_each_member's_sign": {"agree": 8, "disagree": 0}, "on_each_pair's_order": {"agree": 19, "disagree": 0, "too_close_to_tell": 9}, "mean_difference": -0.00375, "mean_absolute_difference_as_percent_of_the_mean_size": 0.6, "mean_absolute_difference_in_changes_between_members_as_percent_of_their_mean_size": 5.4}, "PBEsol against HSE06": {"on_each_member's_sign": {"agree": 8, "disagree": 0}, "on_each_pair's_order": {"agree": 19, "disagree": 0, "too_close_to_tell": 9}, "mean_difference": -0.0687, "mean_absolute_difference_as_percent_of_the_mean_size": 3.8, "mean_absolute_difference_in_changes_between_members_as_percent_of_their_mean_size": 9.5}}}]}